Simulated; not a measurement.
{"formula": "RbTi2(PO4)3", "space_group": "R-3c", "property": "the elastic constants, and the bulk, shear and Young's moduli", "method": {"name": "small strains, starting from the crystal as relaxed in revTPSS", "program": "VASP 6.6.1", "run_in": "revTPSS", "as_run": ["VASP strained the relaxed crystal, in revTPSS."], "in_general": "The cell is strained slightly along each independent direction, its atoms are relaxed, and the elastic constants are read from the stresses, in the ground state's own method and magnetic order. The moduli are Hill's means for a dense polycrystal at 0 K. They say how a perfect crystal gives at first, and nothing of when it yields or breaks. Our DFT code, VASP or ABINIT gives the forces and stresses, and our own scripts fit the constants to them. Outside our DFT code they also relax the atoms, and they correct VASP's stress for its cutoff."}, "notes": ["VASP strained the relaxed crystal, in revTPSS."], "values": {"bulk_modulus_in_GPa": 118, "shear_modulus_in_GPa": 59, "Young's_modulus_in_GPa": 151}, "structure": {"cell": {"a": 8.397, "c": 23.709}, "sites": [["Rb", "6b", 0, 0, 0], ["Ti", "12c", 0, 0, 0.1508], ["P", "18e", 0.2794, 0, 0.25], ["O", "36f", 0.0312, 0.2008, 0.8984], ["O", "36f", 0.0634, 0.2112, 0.1992]], "relaxed_in": "revTPSS", "starting_structure": "a measured one from the Crystallography Open Database"}, "notes_on_the_results": {"notes": ["Elastic constants in GPa (atoms relaxed under strains of about 1%, x along a and y in the plane of a and b): C₁₁ = 168, C₁₂ = 66.3, C₁₃ = 101, C₃₃ = 223, C₄₄ = 80.4, C₁₄ = −11.2.", "A polycrystal, by Hill's mean: bulk modulus 118 GPa, shear modulus 58.9 GPa, Young's modulus 151 GPa, Poisson's ratio 0.29."]}, "run_times": {"this_calculation": ["The learned potential PET-OMat, finite-difference Hessian to precondition DFT's relaxation, 5 runs (36 atoms): 10 to 17 s each on 4 vCPUs (AMD EPYC), summing to 78 s.", "VASP, revTPSS relaxation in a fixed cell for the elastic constants, 5 runs (36 atoms, 50 k-points): from 11 min (2 steps) to 63 min (10 steps) on 16 vCPUs (AMD EPYC), summing to 2.6 h.", "Together these used 42 vCPU-hours."]}}